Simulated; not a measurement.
{"formula": "Rb3Li2F5", "space_group": "I4/mmm", "property": "relaxed structure and formation energy", "method": {"name": "r²SCAN", "program": "dft", "known_error": "On oxides and halides in our tests, it missed measured formation enthalpies by 0.07 eV per atom and volumes by 1% on average. Its competing phases and elements may have used any of our builds. Put on one zero, their energies agreed within 0.13 meV per atom in nine of ten, but about one magnetic run in fifty ended in another state."}, "notes": ["A learned potential took the relaxation's first steps, and DFT finished it. No distortion of lower symmetry was looked for, except any that an order of spins or orbitals brings, so the crystal may be unstable against one.", "The hull is built from a list of measured and predicted phases of these elements, in the same method. Most of those were relaxed by a learned potential and then loosely by DFT, which in a few left the potential's cell as it was.", "A label such as Rb1 counts that element's sites, in the structure's order.", "The formation energy is relative to bcc Rb, bcc Li and F₂ molecules.", "Our list of phases has no other structure of this formula, so none was compared.", "The gap of a halide in r²SCAN is typically 25 to 35% too narrow, by our tests."], "values": {"formation_energy_eV_per_atom": -2.98, "energy_above_hull_meV_per_atom": 11, "cohesive_energy_eV_per_atom": 3.96, "band_gap_eV": 6.96, "gap_is_direct": false, "least_direct_gap_eV": 7.04, "density_g_per_cm3": 3.77, "volume_Å3_per_atom": 16.1, "magnetic_order": "none", "dimensions_of_bonding": 3, "is_polar": false, "nearest_neighbours_Å": {"Li–F": 1.87, "Rb–F": 2.77}, "neighbours": {"Rb1": "6 F (4 at 2.77 and 2 at 2.82 Å) [RbF₆ octahedron]", "Rb2": "9 F (4 at 2.77, 1 at 2.85 and 4 at 3.10 Å) and 1 Li at 2.99 Å", "Li": "5 F (1 at 1.87 and 4 at 2.04 Å) [LiF₅ square pyramid]", "F1": "6 Rb (4 at 2.77 and 2 at 2.85 Å)", "F2": "4 Li at 2.04 Å and 4 Rb at 3.10 Å", "F3": "1 Li at 1.87 Å and 5 Rb (4 at 2.77 and 1 at 2.82 Å)"}, "shortest_distances_of_other_pairs_Å": {"Li–Li": 3.0, "Rb–Rb": 3.91}, "lowest_mixture_of_other_formulas": [{"formula": "RbF", "space_group": "Fm-3m", "share_of_atoms": 0.6, "formation_energy_eV_per_atom": -2.87, "structure_is_from": "the Materials Project"}, {"formula": "LiF", "space_group": "Fm-3m", "share_of_atoms": 0.4, "formation_energy_eV_per_atom": -3.171, "structure_is_from": "the Materials Project"}], "energy_above_that_mixture_meV_per_atom": 11}, "structure": {"cell": {"a": 3.912, "c": 21.05}, "sites": [["Rb", "2a", 0, 0, 0], ["Rb", "4e", 0, 0, 0.3644], ["Li", "4e", 0, 0, 0.2226], ["F", "2b", 0, 0, 0.5], ["F", "4d", 0, 0.5, 0.25], ["F", "4e", 0, 0, 0.1339]], "relaxed_in": "r²SCAN", "before_relaxation": {"source": "a calculated one from the Open Quantum Materials Database", "space_group": "Fmm2", "cell": {"a": 5.455, "b": 20.778, "c": 5.455}, "sites": [["Rb", "4a", 0, 0, 0], ["Rb", "8c", 0, 0.1345, 0.492], ["Li", "8c", 0, 0.2222, 0.9895], ["F", "4a", 0, 0, 0.5005], ["F", "8b", 0.25, 0.25, 0.2398], ["F", "8c", 0, 0.1319, 0.9916]]}}, "notes_on_the_results": {"notes": ["The crystal's relaxation began in space group Fmm2 with 10 atoms in the primitive cell, and ended within 0.03 Å of the higher symmetry of space group I4/mmm.", "Through its 5 F, Li shares edges with 4 Li, and corners with 4 Li (Li–F–Li 147°). That count leaves out Rb.", "The relaxed crystal is itself among the listed phases, one from OQMD.", "No moments survive from a start with parallel spins.", "The band gap is indirect, from the zone-boundary point k = (0.5, 0.5, 0) to Γ. The least direct gap lies at Γ. Here k is in the reciprocal axes of the conventional cell."]}, "run_times": {"relaxation_and_ground_state": ["The learned potential PET-MAD, first guess at the structure, which DFT may not use (10 atoms): 17 s on 4 vCPUs (AMD EPYC).", "r²SCAN single point (10 atoms, 64 k-points, spin-polarised): 8 s on 4 vCPUs (AMD EPYC).", "r²SCAN relaxation (10 atoms, 64 k-points, 6 steps): 10 s on 4 vCPUs (AMD EPYC).", "r²SCAN relaxation (10 atoms, 256 k-points, 2 steps): 9 s on 16 vCPUs (Intel Xeon).", "r²SCAN single point with band energies, 2 runs (10 atoms, 64 k-points): 7 s (bands at 19 k-points) and 10 s (bands at 93 k-points) on 4 vCPUs (AMD EPYC).", "Together these used 5.9 vCPU-minutes."]}}